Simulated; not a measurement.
{"formula": "KY3F10", "space_group": "Fm-3m", "property": "Bader charges", "method": {"name": "r²SCAN, with Bader's analysis of the density", "program": "our DFT code", "known_error": "In our tests on over 100 crystals, our DFT code's and VASP's mean charges of an element differed by 0.01 e in the median, and by about 0.3 e at most, in perchlorates, where our DFT code's match a calculation with all the electrons."}, "notes": ["A Bader charge is not an oxidation state: in a salt it's usually smaller, and in an alloy it also counts how the atoms share the space.", "Our own script averages the atoms' charges, and gives any maximum of the density on a bond between two like atoms of a non-metal or metalloid to those atoms.", "The remaining notes are on the crystal's structure and ground state.", "The gap of a halide in r²SCAN is typically 25 to 35% too narrow, by our tests."], "values": {"mean_charges_e": {"K": 0.92, "Y": 2.41, "F": -0.82}, "mean_basin_volumes_Å3": {"K": 19.3, "Y": 11.6, "F": 13.7}}, "structure": {"cell": {"a": 11.54}, "sites": [["K", "8c", 0.25, 0.25, 0.25], ["Y", "24e", 0.2599, 0, 0], ["F", "32f", 0.3879, 0.3879, 0.3879], ["F", "48h", 0, 0.1659, 0.1659]], "relaxed_in": "r²SCAN", "starting_structure": "a measured one from the Crystallography Open Database"}, "ground_state": {"method": "r²SCAN", "program": "our DFT code", "energy_above_hull_meV_per_atom": 0, "magnetic_order": "none"}, "run_times": {"this_property": ["Our DFT code, r²SCAN single point with Bader charges (28 atoms, 5×5×5 k-mesh): 17 s on 4 vCPUs (AMD EPYC)."]}}